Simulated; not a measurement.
{"formula": "Li2EuSiO4", "space_group": "P3_121", "property": "electronic permittivity and Born charges", "method": {"name": "HSE06 perturbation theory, with the ions held, on the structure from r²SCAN, in its magnetic order", "program": "dft", "known_error": "In our tests of HSE06 on 15 magnetic insulators, beside four in which it gave no value or didn't finish, the electronic permittivity was typically 6% from the measured one, and no crystal's mean error was much over 10%, except in two compounds of Eu, whose values were 20 and 51% too high."}, "notes": ["The indices and the reflectance, at normal incidence, hold well below the gap and above the vibrations, and the polarisability is by Clausius and Mossotti's relation. A single permittivity is a mean over directions, and the single index and the reflectance follow from the mean electronic permittivity. The principal indices are listed lowest first, and the birefringence is their spread.", "Tensors have x along a and y in the plane of a and b, and a Born tensor is that of the atom at its site's listed position, with a row for each direction of the field. An element's sites are numbered in the structure's order.", "The structure's stability wasn't tested in HSE06.", "The remaining notes are on the crystal's structure and ground state.", "r²SCAN can make the volume of a compound of divalent Eu 5% too small.", "r²SCAN puts europium's filled 4f states too high, so the real gap may be much wider than r²SCAN's.", "r²SCAN can choose the wrong magnetic order, or give one to a crystal that really has none."], "caution": "Some of these results are doubtful; see the notes after them.", "values": {"electronic_permittivity": 3.03, "refractive_index": 1.74, "principal_refractive_indices": [1.739, 1.739, 1.746], "birefringence": 0.007, "reflectance_below_the_gap": 0.073, "electronic_polarisability_Å3_per_formula_unit": 8.66, "electronic_permittivity_tensor": [[3.02, 0, 0], [0, 3.02, 0], [0, 0, 3.05]], "born_charges_e": [{"site": "Li", "mean": 1.04, "tensor": [[1.04, 0.02, -0.06], [0.09, 1.04, -0.02], [0.01, -0.04, 1.05]]}, {"site": "Eu", "mean": 2.53, "tensor": [[2.26, 0, 0], [0, 2.64, -0.23], [0, -0.23, 2.67]]}, {"site": "Si", "mean": 2.94, "tensor": [[2.87, 0, 0], [0, 3.11, 0.03], [0, 0.12, 2.85]]}, {"site": "O1", "mean": -1.87, "tensor": [[-2.04, 0.08, -0.15], [0.04, -1.61, 0.35], [-0.13, 0.38, -1.98]]}, {"site": "O2", "mean": -1.9, "tensor": [[-2.32, -0.13, 0.17], [-0.09, -1.55, 0.24], [0.1, 0.27, -1.84]]}]}, "structure": {"cell": {"a": 5.005, "c": 12.415}, "sites": [["Li", "6c", 0.0721, 0.4071, 0.4208], ["Eu", "3a", 0.4186, 0, "1/3"], ["Si", "3b", 0.2786, 0, "5/6"], ["O", "6c", 0.035, 0.4869, 0.0601], ["O", "6c", 0.0674, 0.7596, 0.4965]], "relaxed_in": "r²SCAN", "starting_structure": "a calculated one from the Materials Project"}, "ground_state": {"method": "r²SCAN", "program": "dft", "energy_above_hull_meV_per_atom": 0, "magnetic_order": "ferromagnetic"}, "notes_on_the_results": {"notes": ["Where the gap without exact exchange is narrow or closed, as it is here, HSE06's electronic permittivity can be far off."]}, "run_times": {"this_property": ["HSE06 single point (24 atoms, 36 k-points, spin-polarised): 1.8 min on 16 vCPUs (Intel Xeon).", "HSE06 DFPT permittivity and Born charges with their ground state (24 atoms, 36 k-points, further k-points of its own for the field's response, spin-polarised): 7.8 min on 32 vCPUs (Intel Xeon).", "Together these used 4.6 vCPU-hours."]}}